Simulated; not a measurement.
{"formula": "HfNbO4", "space_group": "I4_1md", "property": "band gap", "method": {"name": "HSE06, without phonons or spin–orbit coupling", "program": "dft", "known_error": "In our one test on a magnet of a 4d or 5d metal HSE06's gap was about 2 eV wider than the measured one, and in 44 magnetic insulators of 3d metals it missed by 0.7 eV on average."}, "notes": ["Whether the gap is direct is judged in the zone of the magnetic cell, which is twice as large as the crystal's primitive cell and folds its bands.", "An atomic sphere holds only a third to three quarters of a 4d or 5d ion's spin.", "The remaining notes are on the crystal's structure and ground state.", "r²SCAN can choose the wrong magnetic order, or give one to a crystal that really has none."], "caution": "Some of these results are doubtful; see the notes after them.", "structure": {"cell": {"a": 6.786, "c": 6.414}, "sites": [["Hf", "4a", 0, 0, 0], ["Nb", "4a", 0, 0, 0.5034], ["O", "8b", 0, 0.2944, 0.4991], ["O", "8b", 0, 0.3047, 0.0039]], "relaxed_in": "r²SCAN", "starting_structure": "a calculated one from the Alexandria database"}, "values": {"band_gap_eV": 1.52, "gap_type": "indirect, but nearly direct", "least_direct_gap_eV": 1.53, "band_gap_with_spin_orbit_eV": null, "sizes_of_the_largest_moments_within_atomic_spheres_μB": {"Nb": 0.47}}, "ground_state": {"method": "r²SCAN", "program": "dft", "energy_above_hull_meV_per_atom": 87, "band_gap_eV": 0.3, "band_gap_with_spin_orbit_eV": 0.3, "magnetic_order": "antiferromagnetic"}, "notes_on_the_results": {"notes": ["HSE06 can hold up moments and open a false gap in a compound of a 4d or 5d metal that is really a metal, as many ruthenates and molybdates are.", "HSE06 with spin–orbit coupling isn't set up here for magnets. The change that the coupling makes in r²SCAN would leave a gap of 1.52 eV, but what it does to this partly filled shell there needn't hold in HSE06.", "The remaining notes are on the crystal's structure and ground state.", "Against the structure on which the magnetic orders were first compared, the lowest one's relaxation strains the crystal by up to 1.0% and shifts atoms by up to 0.07 Å."]}, "run_times": {"this_property": ["HSE06 single point with band energies, 2 runs (24 atoms, 30 k-points, spin-polarised): 2.3 min (bands at 6 k-points) and 3.2 min (bands at 8 k-points) on 16 vCPUs (AMD EPYC)."]}}